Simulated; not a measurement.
{"formula": "Cu3Cr8SnS16", "space_group": "R3m", "property": "lattice thermal conductivity", "of": {"temperature_K": 300}, "method": {"name": "the phonons' Boltzmann equation with three-phonon, four-phonon and isotope scattering but none by electrons or spins, and wave-like tunnelling between branches, on forces from r²SCAN", "program": "The DFT code, phono3py 4.13 and FourPhonon 1.3, with our own scripts for the force constants", "known_error": "In our test on six metals, against the lattice's part in published calculations that have the electrons' scattering, three came within 15% and three were about 2 to 4 times too high, and four carbides and nitrides that we checked for their high values were 4 to 9 times too high."}, "notes": ["The conductivity is a mean over directions, for the perfect lattice as it is at 0 K, whether or not that survives to this temperature.", "The force constants were fitted to the forces in 50 randomly displaced supercells, without the long-range forces of Born charges, which need a gap.", "The forces are those of the ferromagnetic state that was calculated, at 0 K. Heat that the spins carry is left out, and so is their scattering of phonons. That scattering would lower the lattice's part, above all where the spins are disordered.", "In r²SCAN the crystal has no gap, or one of under 0.1 eV. Heat that electrons carry, which is most of a good metal's, is left out, and so is their scattering of phonons. In our test, InAs, InSb and black phosphorus, whose calculated gaps are under 0.1 eV, came within 13% of their measured conductivities. Cu, TiC and θ-TaN came within 15% of the lattice's part in published calculations that have that scattering, but W was 4 times as high. Al was about 2 to 3.5 times as high as published even without it. TiN, HfN, TaC and NbC, which were checked for their high values, were 4 to 9 times as high as published lattice parts.", "The strongest bonds set the cubic forces' share, which says little of a loosely held atom.", "The carriers' medians are weighted by the heat that each mode carries, and that of the free path needn't be the product of the other two. These medians follow whichever modes still carry the heat, so more scattering can raise them.", "Branches are counted from the lowest at each wavevector.", "The phonons' mesh has 225 wavevectors, and a listed mode's share of the heat is that of all its equivalent wavevectors together. The modes nearest Γ also stand for the longer waves that the mesh misses, so their shares, and those of the lowest frequencies, depend on the mesh.", "Tunnelling between branches is in the conductivity, and is left out of the shares of the heat and of the medians.", "The crystal is taken as perfectly ordered, and any mixing of its elements on one kind of site, as in a solid solution, would usually lower the conductivity, and greatly if their masses differ widely.", "But for a few atoms, the crystal's cell is nearly 2 copies of a smaller one.", "The smaller cell's bands and phonon branches are folded into this one's zone, so a gap may be direct, or a state or mode lie at Γ, only by that folding.", "An element's sites are numbered in the order in which the structure lists them.", "The heat capacity and the diffusivity too are the vibrations' alone.", "The supercells' electrons are smeared by 0.2 eV, which weakens any anomaly that comes from the Fermi surface.", "Wavevectors q are in the reciprocal axes of the conventional cell.", "The values leave out spin–orbit coupling.", "The remaining notes are on the crystal's structure and ground state.", "Without a U, r²SCAN can turn an insulating sulfide or selenide with moments into a metal, as r²SCAN did GaV₄S₈ in our tests, though most such metals had no gap in HSE06 either.", "r²SCAN can give a metal moments that are too large, or that the real one lacks, and can choose the wrong order."], "caution": "The crystal's structure or ground state is in some doubt; see the notes after the results.", "values": {"conductivity_W_per_m_K": 12, "conductivity_by_axis_W_per_m_K": {"a": 11, "b": 11, "c": 12}, "isotopically_pure_conductivity_W_per_m_K": 12, "conductivity_in_100_nm_grains_W_per_m_K": 5.0, "conductivity_by_axis_within_one_100_nm_grain_W_per_m_K": {"a": 5.1, "b": 5.1, "c": 4.8}, "frequency_below_which_heat_is_carried_in_100_nm_grains_cm-1": {"50%": 68, "90%": 158}, "percent_of_heat_by_the_lowest_three_branches_in_100_nm_grains": 60, "lattice_thermal_diffusivity_mm2_per_s": 5.6, "isochoric_heat_capacity_MJ_per_m3_K": 2.07, "heat_carriers": {"median_free_path_nm": 130, "median_speed_km_per_s": 3.0, "median_lifetime_ps": 38, "percent_of_heat_capacity_that_carries_half_the_heat": 0.67}, "frequency_below_which_heat_is_carried_cm-1": {"50%": 53, "90%": 102}, "percent_of_heat_by_frequency_cm-1": {"0 to 20": 10, "20 to 40": 27, "40 to 60": 18, "60 to 80": 28, "80 to 100": 7, "100 to 120": 1, "120 to 140": 2, "140 to 160": 3, "over 160": 4}, "percent_of_heat_by_branch": {"1": 28, "2": 33, "3": 17, "4": 6, "5": 4, "6": 1, "7 to 84": 10}, "modes_that_carry_the_most_heat": [{"branch": 2, "at": "q = (1/5, 0, 0)", "equivalent_wavevectors": 6, "frequency_cm-1": 34, "speed_km_per_s": 3.0, "lifetime_ps": 110, "percent_of_heat": 4.4}, {"branch": 2, "at": "q = (1/5, 0, 1/3)", "equivalent_wavevectors": 6, "frequency_cm-1": 37, "speed_km_per_s": 3.1, "lifetime_ps": 100, "percent_of_heat": 3.9}, {"branch": 1, "at": "q = (1/5, 0, 1/3)", "equivalent_wavevectors": 6, "frequency_cm-1": 36, "speed_km_per_s": 3.2, "lifetime_ps": 88, "percent_of_heat": 3.6}, {"branch": 1, "at": "q = (1/5, 0, 0)", "equivalent_wavevectors": 6, "frequency_cm-1": 33, "speed_km_per_s": 3.1, "lifetime_ps": 82, "percent_of_heat": 3.5}, {"branch": 3, "at": "q = (1/5, 0, 0)", "equivalent_wavevectors": 6, "frequency_cm-1": 65, "speed_km_per_s": 5.6, "lifetime_ps": 22, "percent_of_heat": 3.1}, {"branch": 2, "at": "q = (0, 1/5, 1/3)", "equivalent_wavevectors": 6, "frequency_cm-1": 34, "speed_km_per_s": 3.0, "lifetime_ps": 85, "percent_of_heat": 3.0}, {"branch": 3, "at": "q = (0, 0, 1/3)", "equivalent_wavevectors": 2, "frequency_cm-1": 20, "speed_km_per_s": 6.0, "lifetime_ps": 260, "percent_of_heat": 2.9}, {"branch": 1, "at": "q = (0, 1/5, 1/3)", "equivalent_wavevectors": 6, "frequency_cm-1": 34, "speed_km_per_s": 2.9, "lifetime_ps": 84, "percent_of_heat": 2.8}], "heat_capacity_weighted_anharmonic_linewidth_percent_of_frequency": 0.88, "cubic_forces_at_classical_thermal_displacements_percent_of_harmonic": 17, "four_phonon_percent_of_heat_carrying_phonons_scattering": 5, "tunnelling_percent_of_conductivity": 3}, "structure": {"cell": {"a": 7.069, "c": 34.46}, "sites": [["Cu", "3a", 0, 0, 0], ["Cu", "3a", 0, 0, 0.1247], ["Cu", "3a", 0, 0, 0.5008], ["Cr", "3a", 0, 0, 0.3168], ["Cr", "3a", 0, 0, 0.8108], ["Cr", "9b", 0.1618, 0.8382, 0.8926], ["Cr", "9b", 0.1627, 0.8373, 0.3982], ["Sn", "3a", 0, 0, 0.6256], ["S", "3a", 0, 0, 0.1909], ["S", "3a", 0, 0, 0.4349], ["S", "3a", 0, 0, 0.6955], ["S", "3a", 0, 0, 0.9323], ["S", "9b", 0.1481, 0.8519, 0.2682], ["S", "9b", 0.1572, 0.8428, 0.7697], ["S", "9b", 0.1772, 0.8228, 0.0233], ["S", "9b", 0.1774, 0.8226, 0.5208]], "relaxed_in": "r²SCAN", "starting_structure": "a guess, made by putting other elements into another crystal's structure, and relaxing or resizing it with learned potentials"}, "ground_state": {"method": "r²SCAN", "program": "dft", "energy_above_hull_meV_per_atom": 0, "magnetic_order": "ferromagnetic", "kind_of_order_is_decided_in_this_method": false}, "notes_on_the_results": {"notes": ["The conductivity would be 5% higher without four-phonon scattering, and unchanged in the relaxation-time approximation.", "Our own correction for the longest sound waves, which phono3py's mesh samples poorly, gives 5% of the conductivity.", "The grains' walls are taken to scatter every phonon. The conductivity in grains includes 0.27 W/(m K) of tunnelling, which was calculated again with the walls' scattering added to the modes' widths. The values by axis within one grain include tunnelling.", "By the fitted force constants, the lowest optical mode at Γ is 72 cm⁻¹, moving the atoms mostly perpendicular to c, with 39% of its kinetic energy on S, 34% on Cr (19% on Cr4 and 14% on Cr3), 14% on Sn and 13% on Cu; and the lowest mode of the waves that double the cell, at q = (0, 0, 3/2), is 41 cm⁻¹, moving the atoms mostly perpendicular to c, with 39% of its kinetic energy on S (14% on S5), 30% on Cr (18% on Cr3), 21% on Sn and 10% on Cu. A mode can be low because its atoms are heavy, so these shares needn't show which atom is held most loosely.", "A separate calculation of its harmonic spectrum, by frozen waves, found no imaginary mode at its own wavevectors.", "The remaining notes are on the crystal's structure and ground state.", "The magnetic order is undecided, since the lowest states are too close to rank with confidence."]}, "run_times": {"this_property": ["Drawing of randomly displaced supercells: 2 s on 4 vCPUs (Intel Xeon).", "r²SCAN single point, 54 runs (spin-polarised): from 43 s (84 atoms, 2×2×2 k-mesh) to 8.1 min (84 atoms, 30 k-points) on 16 vCPUs, summing to 2.3 h.", "phono3py and FourPhonon, phonon Boltzmann transport with three-phonon scattering and randomly sampled four-phonon processes, after a fit of force constants to given forces (28 atoms, 225 three-phonon q-points): 11 min on 16 vCPUs (AMD EPYC).", "Together these used 40 vCPU-hours."]}}